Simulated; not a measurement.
{"title": "First ligand exchange, on hydroxylated β-Ga₂O₃(010), with 5.8 terminal OH and 5.8 bridging OH per nm²: BCl₃ binds at O–H and loses Cl as HCl", "sort": "first ligand exchange", "process": "Steps of this sort occur in a precursor's half-cycle of atomic layer deposition. These molecules and this surface are one of many combinations that were calculated for comparison, and need not be a working process.", "equation": "O–H* + BCl₃ → O–BCl₂* + HCl", "notation": "A star marks what is bound to the surface.", "surface": "hydroxylated β-Ga₂O₃(010), with 5.8 terminal OH and 5.8 bridging OH per nm²", "molecules": ["BCl₃, boron trichloride", "HCl, hydrogen chloride"], "series": [{"series": "on several surfaces: BCl₃ binds at X–H and loses Cl as HCl", "what_changes": "the surface", "here": "hydroxylated β-Ga₂O₃(010), with 5.8 terminal OH and 5.8 bridging OH per nm²"}, {"series": "on hydroxylated β-Ga₂O₃(010), with 5.8 terminal OH and 5.8 bridging OH per nm²: MCl₃ binds at O–H and loses Cl as HCl", "what_changes": "the central atom M", "here": "B"}], "method": {"slab": "The slab was cut from the bulk crystal, with 6 planes, of which the lowest 2 are held. Water was split on it, at places that were sought with the learned potential PET-MAD and ranked in r²SCAN+rVV10. Its back has the same ending, which is held too. The cell has r²SCAN+rVV10's own lattice constants. For this record DFT relaxed all but the 64 held atoms of the slab's 168 (Ga₄₈H₃₂O₈₈), in a periodic cell of 11.59 by 12.21 Å at 104° (1.37 nm²) that is 27.5 Å high. Any DFT that went into making the slab beforehand, as for its lattice constants, was done in our DFT code, another plane-wave PAW code.", "dft": "Plane-wave PAW DFT in VASP 6.6.1, with a cutoff of 500 eV, the Γ point alone, Gaussian smearing of 0.01 eV and a dipole correction. Each gas is one molecule in a box, at the same cutoff. The PAW datasets are VASP's B_GW, Cl_h, Ga_d, H_GW and O_GW_new, whose projectors are applied in real space on slabs. Structures were converged on r²SCAN+rVV10's own forces, to 0.03 eV/Å unless a doubt says otherwise, by our optimiser, in which a learned potential only chooses the next point, or for some of this step's minima by a preconditioned L-BFGS on DFT's forces alone. Each energy is then a single point from a fresh start, with its total moment held at a whole number. Where a closed shell on a slab had orbitals that polarise easily, or a narrow gap, a start with opposed moments was tried too, and a triplet if that won, if the gap was narrow or, in r²SCAN+rVV10, if one atom had filled and empty levels close together. A molecule with a small gap was tried at other total moments. Other methods began from r²SCAN+rVV10's moments, and on a slab kept an open shell's total. The lowest state is given, and that search can miss a lower one. The values in HSE06-D3(BJ), rev-vdW-DF2 and RPBE are such single points on r²SCAN+rVV10's structures, and not those methods' own minima or saddles. RPBE has no dispersion term, so can put a state that dispersion binds, as it does a large adsorbed molecule, far too high. Short launches in RPBE start each run, seed its spins, and print the charges of r²SCAN+rVV10's orbitals, which they then hold still. Their energies and forces, of which VASP can warn, aren't used.", "search": "Paths were searched with the potential PET-MAD (PET-MAD-S 1.6, learned from r²SCAN without spin), with D3(BJ) added. From 22 choices of reacting atoms it relaxed 212 poses with the bonds half made, tried to climb from 30 of them to saddles, and drove the bonds from 20 other starts, and found 22 paths, repeats included. The choices were of these sorts: at an OH bonded to one Ga, with that group's own hydrogen; at an OH bonded to one Ga, with the proton of a neighbour, an OH bonded to one Ga; at an OH bonded to one Ga, with the proton of a neighbour, an OH bonded to two Ga. A second learned potential made 151 further searches for saddles and relaxed 200 poses of the adsorbed gas. 6 of the lowest paths were then tried in DFT. Each saddle has a negative curvature in DFT, and was followed down on both sides. A lower path, or another reaction altogether, may exist. Any barrier between the gas and the path's start wasn't searched for in DFT.", "zero_point_terms": "They are harmonic, from the vibrations of 7 atoms at and around the reacting bonds, with all the others held. Each is for r²SCAN+rVV10's own states, and needn't suit a method whose value is between others. DFT's are from central differences of 0.03 Å, which soften the turning of an X–H, so that a free H₂'s or HF's reads up to about 200i cm⁻¹. "}, "known_errors": ["This sort of step missed our check against measurements. Against 4 measured apparent activation energies, of silanes with silica's OH and of water with Al–CH₃, with zero-point terms added, r²SCAN+rVV10 was off by 0.27 eV on average (31% of their mean size), and too low in 2. On the same structures the error was 0.26 eV (30%) in HSE06-D3(BJ), 0.28 eV (33%) in rev-vdW-DF2, 0.48 eV (56%) in RPBE. Of 5 differences over 0.3 eV between those cases, r²SCAN+rVV10 had the right sign in 3, and was off by 0.45 eV (55%) on average. One reference was measured in supercritical CO₂, and one is our slope through two measured rates. No barrier of a metal precursor, or on a nitride, was checked. As a rough test of energies, one molecule's ligand exchanges in r²SCAN+rVV10 released this share of a whole cycle's measured heat, which includes the film's condensation: 72% for Al₂O₃. These checks, and any counts of repeated searches, are from calculations in our DFT code, another code. On our DFT code's structures for 81 cases, VASP's barriers and energies differed from that code's by a mean 0.016 eV in r²SCAN+rVV10 (1.4% of their mean size), by 0.009 eV or less in HSE06-D3(BJ) and RPBE (under 1%), and by 0.031 eV in rev-vdW-DF2 (3%). In the 38 quickest of 64 cases that were repeated whole, r²SCAN+rVV10's values differed by a median 0.013 eV (1%). But three of those searches ended with another path or site, and had values up to fourfold, or 1.5 eV, apart.", "In 97 random steps of this kind, searched with one potential, a second search with twice the tries found a path more than 0.1 eV lower, or one with no barrier, in 16, where barriers averaged 0.9 eV. Three slower ones hadn't ended, and neither search can find a mechanism that wasn't among its routes.", "In our DFT code, a finer k-mesh moved barriers and reaction energies by under 0.01 eV on average (under 1%), and by 0.17 eV at most.", "Energies are electronic ones, extrapolated to no smearing, with no zero-point, thermal or entropy terms and no spin–orbit coupling. They hold for this slab and coverage, and the slab's size wasn't varied for this case."], "reacting_bonds": {"site_and_mechanism": "at an OH bonded to one Ga, with that group's own hydrogen", "bonds_to_form": ["H161–Cl171", "B169–O155"], "bonds_to_break": ["O155–H161"], "bonds_free_to_break_or_stay": ["B169–Cl171"]}, "outcome": "Two saddles were found on the path. The path's largest rise is from intermediate 1 to the products apart.", "values": [{"quantity": "barrier", "definition": "The energy of saddle 1 less that of the adsorbed complex. It's the path's largest rise from a minimum to a later saddle. The path itself starts 0.24 eV above the latter, and no barrier between those two was calculated.", "eV": {"r²SCAN+rVV10": 0.45, "HSE06-D3(BJ)": 0.55, "rev-vdW-DF2": 0.43, "RPBE": 0.52}, "agreement": "The slab's 3 methods with dispersion span 0.12 eV, or 27% of r²SCAN+rVV10's value.", "zero_point_term_to_add_eV": {"r²SCAN+rVV10": 0.0}}, {"quantity": "saddle's energy from the gas", "definition": "The energy of saddle 1 less that of the reactants apart. It's negative where the saddle lies below the gas's level.", "eV": {"r²SCAN+rVV10": -1.17, "HSE06-D3(BJ)": -1.13, "rev-vdW-DF2": -0.97, "RPBE": 0.28}}, {"quantity": "reverse barrier, out of an earlier well", "definition": "The energy of saddle 1 less that of intermediate 1. It's the largest such rise on the way back from the path's end. Intermediate 1 comes before the step's own change is complete, and from the path's end back to it the largest rise is only 0.02 eV in r²SCAN+rVV10.", "eV": {"r²SCAN+rVV10": 0.51, "HSE06-D3(BJ)": 0.51, "rev-vdW-DF2": 0.47, "RPBE": 0.63}}, {"quantity": "largest rise", "definition": "Each method's own largest rise from one state to a later one, between the reactants and the products, among the states that it calculated. In r²SCAN+rVV10 it's from intermediate 1 to the products apart.", "eV": {"r²SCAN+rVV10": 0.81, "HSE06-D3(BJ)": 0.77, "rev-vdW-DF2": 0.66, "RPBE": 0.52}}, {"quantity": "adsorption energy", "definition": "The energy of the adsorbed complex less that of the reactants apart. It's negative where the gas binds. The value includes a change of the surface's own, in which O158–H164 parted. Places near the reacting sites were searched, and DFT also began from the lowest pose of a separate search over the whole face.", "eV": {"r²SCAN+rVV10": -1.62, "HSE06-D3(BJ)": -1.68, "rev-vdW-DF2": -1.4, "RPBE": -0.24}}, {"quantity": "reaction energy", "definition": "The energy of the products apart less that of the reactants apart. It's negative where the step releases energy. The surface after was relaxed from this path's end, and may not be in its lowest form.", "eV": {"r²SCAN+rVV10": -0.86, "HSE06-D3(BJ)": -0.91, "rev-vdW-DF2": -0.78, "RPBE": -0.45}}, {"quantity": "reaction energy to the lowest product found", "definition": "The same equation's energy, to the lowest product of a separate search over sites and conformers, which a learned potential proposed and DFT relaxed. No path to that product was calculated. This case's series take this value. Its route or site, before it relaxed: at an OH bonded to one Ga, with the proton of a neighbour, an OH bonded to one Ga. In it O157 is bonded to H165, B169 and Ga141; O160 is bonded to B169 and Ga144; H165 is bonded to O157; B169 is bonded to O160, O157, Cl170 and Cl172.", "eV": {"r²SCAN+rVV10": -1.22, "HSE06-D3(BJ)": -1.29, "rev-vdW-DF2": -1.12, "RPBE": -0.51}, "agreement": "The slab's 3 methods with dispersion agree on the sign, and span 0.17 eV, or 14% of r²SCAN+rVV10's value. RPBE, without dispersion, has the same sign as r²SCAN+rVV10."}, {"quantity": "reaction energy before anything leaves", "definition": "The energy of the path's end less that of the reactants apart.", "eV": {"r²SCAN+rVV10": -1.55, "HSE06-D3(BJ)": -1.5, "rev-vdW-DF2": -1.36, "RPBE": -0.33}}, {"quantity": "desorption energy of what leaves", "definition": "The energy of the products apart less that of the path's end. It includes the surface's relaxation afterwards, and no barrier to it was searched for.", "eV": {"r²SCAN+rVV10": 0.69, "HSE06-D3(BJ)": 0.59, "rev-vdW-DF2": 0.58, "RPBE": -0.12}}], "rate_constants": {"about": "log₁₀ of rates in s⁻¹ over one saddle at one site, by harmonic transition-state theory. Each takes its method's energies, and r²SCAN+rVV10's quantum vibrations of the atoms that the zero-point terms cover, with those under 50 cm⁻¹ raised to that. The spread is that of the methods with dispersion. It isn't the whole error, since tunnelling, other paths, anharmonic motion and the other atoms' entropy are left out. None is given where a barrier is too low for the theory, or from a molecule that the method binds by under 3kT. They haven't been checked against measurements, and aren't rates of growth or etching.", "tables": [{"of": "From the adsorbed complex over saddle 1. The molecule can desorb instead, so this doesn't rank gases by how readily they react. The products lie above this saddle, so the whole step can be far slower. ", "rates": [{"spread_in_decades": 1.6}, {"celsius": 200, "log10_per_second": {"r²SCAN+rVV10": 8.0, "rev-vdW-DF2": 8.2, "RPBE": 7.3}, "spread_in_decades": 1.2}, {"celsius": 300, "log10_per_second": {"r²SCAN+rVV10": 8.8, "HSE06-D3(BJ)": 8.0, "rev-vdW-DF2": 9.0, "RPBE": 8.3}, "spread_in_decades": 1.0}, {"celsius": 400, "log10_per_second": {"r²SCAN+rVV10": 9.4, "HSE06-D3(BJ)": 8.7, "rev-vdW-DF2": 9.6, "RPBE": 8.9}, "spread_in_decades": 0.9}]}, {"of": "Backwards from intermediate 1 over saddle 1.", "rates": [{"log10_per_second": {"HSE06-D3(BJ)": 5.3, "rev-vdW-DF2": 5.8, "RPBE": null}, "spread_in_decades": 0.5}, {"celsius": 200, "log10_per_second": {"r²SCAN+rVV10": 6.8, "rev-vdW-DF2": 7.2, "RPBE": null}, "spread_in_decades": 0.5}, {"celsius": 300, "log10_per_second": {"r²SCAN+rVV10": 7.7, "HSE06-D3(BJ)": 7.7, "rev-vdW-DF2": 8.0, "RPBE": null}, "spread_in_decades": 0.3}, {"celsius": 400, "log10_per_second": {"r²SCAN+rVV10": 8.4, "HSE06-D3(BJ)": 8.3, "rev-vdW-DF2": 8.6, "RPBE": null}, "spread_in_decades": 0.3}]}]}, "notes": ["Where two minima follow each other on the path, the saddle between them wasn't located. They can differ in conformation or in bonding.", "DFT's first path began with a bond already parted or formed, and the way there raised its top to -1.17 eV from the reactants apart in r²SCAN+rVV10. It then tried the proposed paths that start whole and whose saddles lay below that. That gave a path whose saddles and end reach +0.00 eV, and whose last energy, with any further reactions, is -0.96 eV. It was less sound or not clearly better, so this record gives the first. The first's last energy is -0.86 eV.", "HSE06-D3(BJ)'s exact exchange is on VASP's coarser grid (PRECFOCK = Fast). "], "states": {"about": "All of these are r²SCAN+rVV10's, unless a key names another method. An atom's number is its place in the cell, and a bonded neighbour is any atom within about 1.3 times the sum of the covalent radii, which at a saddle can be a mere contact. Energies count from the surface before the step, with any arriving gas far away. An imaginary wavenumber is from DFT's curvature along a direction that the optimiser's model gave, so its size is roughly a lower limit. Stiff vibrations are the harmonic ones above 1300 cm⁻¹, of the atoms around the reacting bonds alone. A slab's gap and edges are those of the whole thin slab at its k-points, surface states and underside included, so they aren't the material's own. Where a molecule has no bound empty level, its LUMO is a state of its box. The dipole is the whole cell's, and is positive where its positive end is on top. Bader's charges are from VASP's smooth valence density, in basins that critic2 found, and in tests lay up to 0.23 e from those of our DFT code (about 6% of Si's, and 10% of H's). ", "in_order": [{"state": "the surface before the step", "is": "a minimum", "lengths_Å": {"O155–H161": 0.96}, "stiff_vibrations_per_cm": [3797], "bonded_neighbours_Å": {"O155": "H161 0.96, Ga127 1.87", "H161": "O155 0.96"}, "bader_charges_e": {"O155": -1.29, "H161": 0.63}, "gap_eV": {"r²SCAN+rVV10": 3.4, "HSE06-D3(BJ)": 4.62}, "band_edges_from_the_vacuum_eV": {"r²SCAN+rVV10": {"highest_filled": -6.92, "lowest_empty": -3.52}, "HSE06-D3(BJ)": {"highest_filled": -7.8, "lowest_empty": -3.18}}, "dipole_e_Å": -0.06}, {"state": "the arriving gas", "is": "a molecule of BCl₃", "lengths_Å": {"B169–Cl171": 1.74}, "bonded_neighbours_Å": {"B169": "Cl170 1.74, Cl171 1.74, Cl172 1.74", "Cl171": "B169 1.74"}, "bader_charges_e": {"B169": 2.09, "Cl171": -0.7}, "homo_lumo_gap_eV": {"r²SCAN+rVV10": 5.67, "HSE06-D3(BJ)": 6.54}}, {"state": "the adsorbed complex", "is": "a minimum off the path, the lowest that was found with the gas whole, which may lie at another site", "energy_eV": -1.62, "lengths_Å": {"B169–Cl171": 1.88, "B169–O158": 1.4, "Cl171–H164": 1.98}, "stiff_vibrations_per_cm": [3811], "bonded_neighbours_Å": {"O158": "B169 1.40, Ga142 1.84, Ga144 2.22", "H164": "O160 0.98", "B169": "O158 1.40, Cl171 1.88, Cl170 1.91, Cl172 1.91", "Cl171": "B169 1.88"}, "bader_charges_e": {"O158": -1.46, "H164": 0.68, "B169": 2.12, "Cl171": -0.7, "sum over the atoms from the gas": 0.01}, "gap_eV": {"r²SCAN+rVV10": 3.41, "HSE06-D3(BJ)": 4.44}, "dipole_e_Å": -0.44, "other_bonds_since_the_reactants": "Ga144–O158, O158–B169 and O160–H164 formed, and O158–H164 parted"}, {"state": "the path's start", "is": "a minimum", "energy_eV": -1.38, "lengths_Å": {"H161–Cl171": 2.89, "B169–O155": 1.47, "O155–H161": 1.0, "B169–Cl171": 1.93}}, {"state": "saddle 1", "is": "a saddle", "energy_eV": -1.17, "lengths_Å": {"H161–Cl171": 2.75, "B169–O155": 1.39, "O155–H161": 1.04, "B169–Cl171": 2.46}, "angles_deg": {"O155–H161–Cl171": 88, "B169–Cl171–H161": 45, "H161–O155–B169": 109, "Cl171–B169–O155": 93}, "stiff_vibrations_per_cm": [1466, 2417], "bonded_neighbours_Å": {"O155": "H161 1.04, B169 1.39, Ga127 2.05", "H161": "O155 1.04", "B169": "O155 1.39, Cl170 1.76, Cl172 1.78", "Cl171": "Ga128 2.63"}, "bader_charges_e": {"O155": -1.49, "H161": 0.67, "B169": 2.15, "Cl171": -0.68}, "gap_eV": {"r²SCAN+rVV10": 3.39, "HSE06-D3(BJ)": 4.45}, "dipole_e_Å": -0.34, "other_bonds_since_the_reactants": "Ga128–Cl171 formed"}, {"state": "intermediate 1", "is": "a minimum", "energy_eV": -1.67, "lengths_Å": {"H161–Cl171": 1.95, "B169–O155": 1.36, "O155–H161": 1.02, "B169–Cl171": 3.76}, "stiff_vibrations_per_cm": [2734], "bonded_neighbours_Å": {"O155": "H161 1.02, B169 1.36, Ga127 2.13", "H161": "O155 1.02", "B169": "O155 1.36, Cl170 1.73, Cl172 1.76", "Cl171": "Ga128 2.57"}, "bader_charges_e": {"O155": -1.49, "H161": 0.69, "B169": 2.18, "Cl171": -0.7}, "gap_eV": {"r²SCAN+rVV10": 3.38, "HSE06-D3(BJ)": 4.6}, "dipole_e_Å": -0.07, "other_bonds_since_the_reactants": "Ga128–Cl171 formed"}, {"state": "intermediate 2", "is": "a minimum", "energy_eV": -1.64, "lengths_Å": {"H161–Cl171": 1.89, "B169–O155": 1.36, "O155–H161": 1.04, "B169–Cl171": 3.7}, "other_bonds_since_the_reactants": "Ga128–Cl171 formed"}, {"state": "saddle 2", "is": "a saddle", "energy_eV": -1.52, "lengths_Å": {"H161–Cl171": 1.43, "B169–O155": 1.33, "O155–H161": 1.4, "B169–Cl171": 3.57}, "angles_deg": {"O155–H161–Cl171": 175, "B169–Cl171–H161": 21, "H161–O155–B169": 115, "Cl171–B169–O155": 47}, "stiff_vibrations_per_cm": [1434], "bonded_neighbours_Å": {"O155": "B169 1.33, Ga127 1.98", "H161": "Cl171 1.43", "B169": "O155 1.33, Cl170 1.75, Cl172 1.79", "Cl171": "H161 1.43"}, "bader_charges_e": {"O155": -1.44, "H161": 0.5, "B169": 2.17, "Cl171": -0.55}, "gap_eV": {"r²SCAN+rVV10": 3.41, "HSE06-D3(BJ)": 4.64}, "dipole_e_Å": -0.29}, {"state": "the path's end", "is": "a minimum", "energy_eV": -1.55, "lengths_Å": {"H161–Cl171": 1.34, "B169–O155": 1.32, "O155–H161": 1.65, "B169–Cl171": 3.68}, "stiff_vibrations_per_cm": [1362, 2114], "bonded_neighbours_Å": {"O155": "B169 1.32, Ga127 1.94", "H161": "Cl171 1.34", "B169": "O155 1.32, Cl170 1.75, Cl172 1.80", "Cl171": "H161 1.34"}, "bader_charges_e": {"O155": -1.46, "H161": 0.45, "B169": 2.17, "Cl171": -0.46}, "gap_eV": {"r²SCAN+rVV10": 3.4, "HSE06-D3(BJ)": 4.63}, "dipole_e_Å": -0.35}, {"state": "the surface after the step", "is": "a minimum", "lengths_Å": {"B169–O155": 1.3}, "stiff_vibrations_per_cm": [1435], "bonded_neighbours_Å": {"O155": "B169 1.30, Ga127 1.88", "B169": "O155 1.30, Cl170 1.76, Cl172 1.81"}, "bader_charges_e": {"O155": -1.46, "B169": 2.16}, "gap_eV": {"r²SCAN+rVV10": 3.38, "HSE06-D3(BJ)": 4.62}, "band_edges_from_the_vacuum_eV": {"r²SCAN+rVV10": {"highest_filled": -7.38, "lowest_empty": -4.0}, "HSE06-D3(BJ)": {"highest_filled": -8.29, "lowest_empty": -3.67}}, "dipole_e_Å": -0.44}, {"state": "the leaving gas", "is": "a molecule of HCl", "lengths_Å": {"H161–Cl171": 1.28}, "stiff_vibrations_per_cm": [2976], "bonded_neighbours_Å": {"H161": "Cl171 1.28", "Cl171": "H161 1.28"}, "bader_charges_e": {"H161": 0.3, "Cl171": -0.3}, "homo_lumo_gap_eV": {"r²SCAN+rVV10": 7.79, "HSE06-D3(BJ)": 8.3}}]}, "structures": {"about": "Positions in Å of the reacting groups and the atoms that hold them, with the vacuum along +z. The slab is periodic in its plane, so two bonded atoms may be printed a cell apart. The minima and saddles are r²SCAN+rVV10's.", "the path's start": "Ga127 5.51 7.88 15.52; Ga128 -0.29 7.84 15.59; O155 4.10 7.99 16.91; H161 3.45 8.68 16.59; B169 3.83 7.66 18.31; Cl170 3.72 9.15 19.35; Cl171 2.09 6.81 18.32; Cl172 5.11 6.47 18.90", "saddle 1": "Ga127 5.54 7.89 15.49; Ga128 -0.20 7.82 15.70; O155 4.10 8.08 16.94; H161 3.46 8.79 16.53; B169 3.76 7.89 18.27; Cl170 3.54 9.27 19.34; Cl171 1.40 7.46 17.75; Cl172 4.33 6.38 19.04", "saddle 2": "Ga127 5.56 7.87 15.55; Ga128 -0.25 7.85 15.61; O155 4.56 7.91 17.26; H161 3.18 7.86 17.50; B169 5.31 8.08 18.35; Cl170 4.65 8.36 19.94; Cl171 1.80 7.70 17.83; Cl172 7.08 7.97 18.17", "the path's end": "Ga127 5.56 7.87 15.57; Ga128 -0.25 7.85 15.61; O155 4.58 7.89 17.24; H161 2.96 7.85 17.52; B169 5.31 7.99 18.33; Cl170 4.64 8.13 19.95; Cl171 1.66 7.80 17.87; Cl172 7.10 7.93 18.19"}, "notes_on_the_results": {"doubts": ["By the adsorbed complex, O158–H164 parted too. The equation doesn't show that, and the energies include it."]}, "run_times": ["search for the step's paths with the learned potential PET-MAD and D3(BJ) (172 atoms): 9,102 s on 16 vCPUs (AMD EPYC).", "first guesses at the step's saddles with the learned potential PET-MAD and D3(BJ) (172 atoms): 399 s on 16 vCPUs (AMD EPYC).", "searches for saddles and their ends with a learned potential, and not DFT, 3 runs (172 atoms): 36 to 378 s each on one shared H100.", "turning groups about their bonds, with no energies: 4 s on 4 vCPUs (AMD EPYC).", "relaxations with a learned potential, and not DFT, 2 runs (170 to 172 atoms): 28 to 55 s each on one shared H100.", "checks of the proposed structures with the learned potential PET-MAD and D3(BJ), 2 runs (172 atoms): 52 to 3,067 s each on 8 vCPUs (AMD EPYC).", "r²SCAN+rVV10 relaxation in VASP, with the learned potential PET-MAD choosing the steps, 12 runs (168 to 172 atoms): 986 to 2,690 s each on 32 vCPUs (AMD EPYC, Intel Xeon).", "r²SCAN+rVV10 single point in VASP, after a rough start in RPBE, 28 runs (168 to 172 atoms): 585 to 1,869 s each on 32 vCPUs (AMD EPYC, Intel Xeon).", "r²SCAN+rVV10 relaxation of a molecule in VASP, with the learned potential PET-MAD choosing the steps, 2 runs (2 to 4 atoms): 37 to 182 s each on 8 vCPUs (AMD EPYC).", "r²SCAN+rVV10 single point of a molecule in VASP, after a rough start in RPBE, 3 runs (2 to 4 atoms): 102 to 170 s each on 8 vCPUs (AMD EPYC).", "r²SCAN+rVV10 search for saddles and their ends in VASP, with the learned potential PET-MAD choosing the steps, 6 runs (172 atoms): 23,290 to 87,886 s each on 32 vCPUs (AMD EPYC, Intel Xeon).", "search for the lowest product with the learned potential PET-MAD and D3(BJ) (172 atoms): 730 s on 16 vCPUs (AMD EPYC).", "relaxations with the learned potential PET-MAD and D3(BJ) (170 atoms): 191 s on 16 vCPUs (AMD EPYC).", "rev-vdW-DF2 single point in VASP, after a rough start in RPBE, 15 runs (168 to 172 atoms): 547 to 1,347 s each on 16 vCPUs (AMD EPYC, Intel Xeon).", "RPBE single point in VASP, after a rough start in RPBE, 15 runs (168 to 172 atoms): 458 to 1,032 s each on 16 vCPUs (AMD EPYC, Intel Xeon).", "HSE06-D3(BJ) single point in VASP, after a rough start in RPBE, 15 runs (168 to 172 atoms): 1,259 to 3,426 s each on 32 vCPUs (AMD EPYC, Intel Xeon).", "rev-vdW-DF2 single point of a molecule in VASP, after a rough start in RPBE, 3 runs (2 to 4 atoms): 35 to 46 s each on 8 vCPUs (AMD EPYC, Intel Xeon).", "RPBE single point of a molecule in VASP, after a rough start in RPBE, 3 runs (2 to 4 atoms): 14 to 16 s each on 8 vCPUs (AMD EPYC, Intel Xeon).", "HSE06-D3(BJ) single point of a molecule in VASP, after a rough start in RPBE, 3 runs (2 to 4 atoms): 22 to 34 s each on 8 vCPUs (AMD EPYC, Intel Xeon).", "r²SCAN+rVV10 force constants by finite differences in VASP, 15 runs (168 to 172 atoms): 5,254 to 22,513 s each on 32 vCPUs (AMD EPYC, Intel Xeon).", "r²SCAN+rVV10 force constants by finite differences in VASP, 3 runs (2 to 4 atoms): 256 to 737 s each on 8 vCPUs (AMD EPYC, Intel Xeon).", "r²SCAN+rVV10 relaxation in VASP, by a preconditioned L-BFGS, 2 runs (168 to 170 atoms): 5,325 to 12,823 s each on 32 vCPUs (AMD EPYC).", "r²SCAN+rVV10 relaxation of a molecule in VASP, by a preconditioned L-BFGS (2 atoms): 59 s on 8 vCPUs (AMD EPYC)."]}